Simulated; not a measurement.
{"formula": "BaPt3P3", "space_group": "Pm-3n", "property": "relaxed structure and formation energy", "method": {"name": "r²SCAN", "program": "our DFT code", "known_error": "On compounds other than oxides and halides in our tests, it missed measured formation enthalpies by 0.06 eV per atom and volumes by 1.6% on average. Its competing phases and elements may have used any of our builds. Put on one zero, their energies agreed within 0.13 meV per atom in nine of ten, but about one magnetic run in fifty ended in another state."}, "notes": ["A learned potential took the relaxation's first steps, and DFT finished it. No distortion of lower symmetry was looked for, except any that an order of spins or orbitals brings, so the crystal may be unstable against one.", "The values with spin–orbit coupling rest on a further run, with no atom moved. All the others leave it out. In our tests on six compounds, our DFT code and VASP differed by 0.01 eV per atom on average in the coupling's effect on the formation energy.", "The hull is built from a list of measured and predicted phases of these elements, in the same method. Most of those were relaxed by a learned potential and then loosely by DFT, which in a few left the potential's cell as it was.", "In our tests the cohesive energies of 22 transition metals missed by 0.4 eV per atom on average, and a compound carries its elements' errors in proportion.", "The states at the Fermi level are averaged over about 0.1 eV.", "The formation energy is relative to bcc Ba, fcc Pt and black P (measured enthalpies usually start from red P or else from white P, which lies higher).", "Our list of phases has no other structure of this formula, so none was compared."], "caution": "Some of these results are doubtful; see the notes after them.", "values": {"formation_energy_eV_per_atom": -0.857, "energy_above_hull_meV_per_atom": 96, "cohesive_energy_eV_per_atom": 5.03, "band_gap_eV": 0.0, "states_at_fermi_level_per_eV_per_atom": 0.6, "unenhanced_sommerfeld_coefficient_mJ_per_K2_per_mol_of_atoms": 1.42, "density_g_per_cm3": 9.37, "volume_Å3_per_atom": 20.64, "magnetic_order": "none", "formation_energy_with_spin_orbit_eV_per_atom": -0.843, "band_gap_with_spin_orbit_eV": 0.0, "states_at_fermi_level_with_spin_orbit_per_eV_per_atom": 0.6, "dimensions_of_bonding": 3, "is_polar": false, "nearest_neighbours_Å": {"Pt–P": 2.34, "Ba–Pt": 3.7}, "neighbours": {"Ba": "12 Pt at 3.70 Å and 12 P at 3.70 Å [BaP₁₂ icosahedron]", "Pt": "4 P at 2.34 Å, 2 Pt at 3.31 Å and 4 Ba at 3.70 Å [PtP₄ tetrahedron, angles 90 to 120°]", "P": "4 Pt at 2.34 Å and 4 Ba at 3.70 Å"}, "lowest_mixture_of_other_formulas": [{"formula": "BaPt3P2", "space_group": "C2/m", "share_of_atoms": 0.571, "formation_energy_eV_per_atom": -0.947, "structure_is_from": "Alexandria"}, {"formula": "BaPt2P3", "space_group": "P2_1/c", "share_of_atoms": 0.286, "formation_energy_eV_per_atom": -1.045, "structure_is_from": "the Materials Project"}, {"formula": "PtP2", "space_group": "Pa-3", "share_of_atoms": 0.143, "formation_energy_eV_per_atom": -0.794, "structure_is_from": "the Materials Project"}], "energy_above_that_mixture_meV_per_atom": 96}, "structure": {"cell": {"a": 6.611}, "sites": [["Ba", "2a", 0, 0, 0], ["Pt", "6c", 0.25, 0, 0.5], ["P", "6d", 0.25, 0.5, 0]], "relaxed_in": "r²SCAN", "before_relaxation": {"source": "a calculated one from the Alexandria database", "space_group": "Pm-3n", "cell": {"a": 6.657}, "sites": [["Ba", "2a", 0, 0, 0], ["Pt", "6c", 0.25, 0, 0.5], ["P", "6d", 0.25, 0.5, 0]]}}, "notes_on_the_results": {"notes": ["In a separate calculation of its elastic constants at 0 K, a strain lowered the structure's energy, so it came out mechanically unstable. These values are for it undistorted.", "Through its 12 P, Ba shares faces with 8 Ba and 12 Pt, edges with 6 Ba, and corners with 12 Pt. Through its 4 P, Pt shares faces with 4 Ba, edges with 2 Pt, and corners with 4 Ba and 8 Pt (Pt–P–Pt 120°).", "No lower state came from starting with parallel or opposed spins."]}, "run_times": {"relaxation_and_ground_state": ["The learned potential PET-MAD, first guess at the structure, which DFT may not use (14 atoms): 17 s on 4 vCPUs (Intel Xeon).", "Our DFT code, r²SCAN single point, 9 runs (14 atoms): from 6 s (108 k-points, light settings) to 27 s (108 k-points, spin-polarised, light settings) on 4 vCPUs, summing to 1.8 min.", "Our DFT code, r²SCAN single point, 3 runs (28 atoms, spin-polarised, light settings): from 9 s (4×4×4 k-mesh) to 39 s (54 k-points) on 16 vCPUs (AMD EPYC), summing to 59 s.", "Our DFT code, r²SCAN relaxation (14 atoms, 128 k-points, 4 steps): 11 s on 4 vCPUs (AMD EPYC).", "Our DFT code, r²SCAN single point with band energies (14 atoms, 256 k-points, bands at 48 k-points): 14 s on 16 vCPUs (Intel Xeon).", "Our DFT code, r²SCAN single point with density of states (14 atoms, 54 k-points, 432-point k-mesh for the density of states): 10 s on 4 vCPUs (AMD EPYC).", "Our DFT code, r²SCAN+SOC single point with density of states (14 atoms, 54 k-points, 432-point k-mesh for the density of states): 14 s on 16 vCPUs (Intel Xeon).", "Together these used 33 vCPU-minutes."]}}